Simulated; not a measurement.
{"formula": "K2Nd2IrO7", "space_group": "R-3c", "property": "refractive index and optical absorption", "method": {"name": "r²SCAN by independent particles, moved to HSE06's gap, without excitons, local fields, phonons or spin–orbit coupling", "program": "our DFT code", "known_error": "We have no test on magnets or with 4f electrons held in the core, and in our tests on 54 other crystals with direct gaps over 1.2 eV, it missed the refractive index measured below the gap by 3% on average."}, "notes": ["The shift exceeds the gap that it corrects, so the strength of the absorption near the edge is uncertain. Where that absorption is strong, the index is uncertain too, even at long wavelengths. In a magnet one shift for all transitions is crude, and those within an ion's own shell, which colour many such crystals, are missing. If p, d or f levels of Ir form a band edge, spin–orbit coupling mixes them, which can brighten a weak or forbidden transition, though not one that parity forbids. The 4f electrons of Nd are held in the core, so every transition from or to them is missing, and the real crystal can absorb light below these onsets.", "Spin–orbit coupling, which is left out, may change the gap and this spectrum.", "Spin–orbit coupling, which is left out, may lower the onsets.", "The onsets share the error of HSE06's gap. In our one test on a magnet of a 4d or 5d metal HSE06's gap was about 2 eV wider than the measured one, and in 44 magnetic insulators of 3d metals it missed by 0.7 eV on average.", "The remaining notes are on the crystal's structure and ground state.", "Nd is calculated as trivalent, with its 4f electrons held in the core, so their moment and levels are left out. Its PAW file is pslibrary's, regenerated with an added f projector that was set by agreement with VASP.", "With spin–orbit coupling a gap in r²SCAN is usually too narrow, so it needn't be nearer the real one than the gap without.", "The ground state's values with spin–orbit coupling are our DFT code's without it, plus the changes that VASP finds in r²SCAN, since our DFT code can't add it with our PAW files that hold 4f electrons in the core.", "The magnetic orders were compared without spin–orbit coupling, which is strong on Ir, and can change which is lowest.", "r²SCAN can choose the wrong magnetic order, or give one to a crystal that really has none."], "caution": "Some of these results are doubtful; see the notes after them.", "values": {"refractive_index_at_long_wavelengths": 2.25, "electronic_permittivity": 5.06, "refractive_index_at_589_nm": 2.76, "refractive_index_at_589_nm_by_polarisation": {"across c": 2.79, "along c": 2.69}, "birefringence_at_long_wavelengths": 0.083, "birefringence_at_589_nm": 0.187, "abbe_number": null, "onset_of_direct_absorption_at_1_per_μm_eV": 2.13, "onset_above_band_gap_eV": 0.1, "onset_of_direct_absorption_at_10_per_μm_eV": 2.26, "direct_absorption_at_589_nm_per_μm": 0.31, "efficiency_of_an_ideal_solar_cell_0.5_μm_thick_by_direct_absorption_percent": 19.1}, "structure": {"cell": {"a": 5.67, "c": 38.152}, "sites": [["K", "12c", 0, 0, 0.0869], ["Nd", "12c", 0, 0, 0.191], ["Ir", "6b", 0, 0, 0], ["O", "6a", 0, 0, 0.25], ["O", "36f", 0.0135, 0.4306, 0.1939]], "relaxed_in": "r²SCAN", "starting_structure": "a calculated one from the Materials Project"}, "ground_state": {"method": "r²SCAN", "program": "our DFT code", "energy_above_hull_meV_per_atom": 0, "magnetic_order_without_4f_moments": "antiferromagnetic"}, "notes_on_the_results": {"notes": ["Every transition is moved up by 1.05 eV, which makes the least direct gap 2.07 eV, as in HSE06. The band gap in HSE06 is 2.03 eV, and without phonons nothing is absorbed between the two.", "The transition across r²SCAN's least direct gap is weak: its Kane energy 2|p|²/m is 0.01 eV, as a mean over polarisations (0.01 across c and 0.02 along c). That is summed over the 2 transitions within about 0.03 eV of the lowest. No transition at that point up to 3.0 eV higher has a mean Kane energy of 1 eV.", "The polarisations' onsets lie close together: their spread, from where one reaches 1 per μm to where all do, is 0.02 eV.", "Up to 9 eV, the mean ε₂, smoothed, has 6 peaks, of which the lowest in energy and the most prominent are 3.1 at 2.3 eV, 4.4 at 2.8 eV, 4.1 at 3.7 eV and 6.4 at 7.5 eV.", "Light of 589 nm lies above the direct gap, so the index there is the real part of a complex one, which we haven't tested and which can change fast with the wavelength. The mean index rises by 0.1033 from 656 to 486 nm, for an Abbe number of 17.2, which doesn't count, since the crystal absorbs at or near those wavelengths.", "Sunlight (AM1.5G) offers 13.9 mA/cm² above the band gap of 2.03 eV, of which a film 500 nm thick on a mirror, with no reflection at its front, absorbs 12.0. With only the radiative loss of a perfect absorber with that gap, a film's efficiency would be 19.1%. That is as uncertain as the absorption near the edge.", "The order of its spins splits polarisations that the given structure makes alike, so the spread of the onsets is unsure, and the birefringence may owe something to that order.", "The remaining notes are on the crystal's structure and ground state.", "The ground state's band edges weren't searched for again with spin–orbit coupling, so its gap with that may be too wide.", "Without a U, the gap in r²SCAN of a compound with moments on an open d shell can be several times too narrow."]}, "run_times": {"this_property": ["Our DFT code, HSE06 single point with band energies (48 atoms, 12 k-points, bands at 8 k-points, spin-polarised): 17 min on 32 vCPUs (AMD EPYC).", "Our DFT code, r²SCAN single point with independent-particle optics, 2 runs (48 atoms, 72 k-points, spin-polarised): 2.4 min (1 k-point for the optics, 122 empty bands) and 1.7 h (208 empty bands) on 16 vCPUs (AMD EPYC).", "Together these used 37 vCPU-hours."]}}